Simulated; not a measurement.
{"formula": "Ba3MoO6", "space_group": "C2/m", "property": "point defect", "of": {"defect": "O vacancy", "site": ["O", "4i", 0.2956, 0, 0.1995]}, "method": {"name": "r²SCAN supercell at one k-point, searched from several starting structures in PBEsol, corrected for its size, and set against HSE06's band edges", "program": "VASP 6.6.1, with our DFT code for the band edges and the permittivity, and pydefect 0.10.1 for the correction", "known_error": "Seven anion vacancies' levels were 0.6 eV from measured ones on average; formation energies were 0.5 eV off for Schottky and Frenkel pairs, nearly all in halides, and a like calculation of neutral oxygen vacancies was 0.8 eV off."}, "notes": ["Charges from +2 to 0 were calculated, in a supercell of 60 atoms whose images lie 10.5 Å apart. There, at one mean-value k-point, away from Γ, VASP relaxed five defect structures with PBEsol, and then, with r²SCAN, the best at each charge that the defect held. A relaxation stops, often at its first step in the second functional, once it is predicted to gain under 4 meV more in the first or 8 meV in the second, and that gain is counted. One that runs out of steps may have up to 50 meV left. The size correction (after Kumagai and Oba) uses a static permittivity of 21 to 53 by axis.", "In such a compound of Mo, HSE06's gap may be too wide as well as too narrow, and the levels' depths err with it. The edges' error also passes into the formation energies of charged states, and of those with a shallow or localised carrier.", "The remaining notes are on the crystal's structure and ground state.", "The gap in r²SCAN is typically 20 to 30% too narrow, by our tests."], "caution": "Some of these results are doubtful; see the notes after them.", "values": {"host_band_gap_eV": 3.31, "stable_charges": [2, 1, 0], "further_charges_may_be_stable": true, "transition_levels": [{"charges": "+2/+1", "above_valence_band_eV": 3.08, "below_conduction_band_eV": 0.23}, {"charges": "+1/0", "above_valence_band_eV": null, "below_conduction_band_eV": null}], "formation_energy_with_fermi_level_at_valence_band_top_eV": {"+2": -5.33, "+1": -2.24, "0": null}, "formation_energy_with_fermi_level_in_mid_gap_eV": -2.01, "growth_for_these_energies": {"favours_the_defect": "most", "chemical_potentials_from_elements_at_0_K_eV": {"O": -3.65}, "in_equilibrium_with": ["the phases into which the crystal would decompose, in its place", "solid Ba₂MoO₅ (structure by analogy)", "solid Ba₂MoO₄ from Alexandria"]}, "opposite_growth": {"chemical_potentials_from_elements_at_0_K_eV": {"O": -1.1}, "in_equilibrium_with": ["the phases into which the crystal would decompose, in its place", "O₂ gas at 1000 K and 1 bar"], "adds_to_formation_energy_eV": 2.55}, "unpaired_electrons": {"+2": 0, "+1": 1}, "capture_of_a_carrier": {"charge_before": 1, "captures": "hole", "zero_phonon_line_eV": 3.08, "relaxation_energy_eV": 0.7, "mean_phonon_energy_meV": 81, "huang_rhys_factor": 8.7, "classical_barrier_to_nonradiative_capture_eV": 2.02, "emission_peak_if_radiative_eV": 2.38, "emission_width_at_300_K_eV": 0.59}}, "structure": {"cell": {"a": 10.503, "b": 6.09, "c": 6.315, "beta": 123.38}, "sites": [["Ba", "2a", 0, 0, 0], ["Ba", "4i", 0.243, 0, 0.7273], ["Mo", "2d", 0, 0.5, 0.5], ["O", "4i", 0.2956, 0, 0.1995], ["O", "8j", 0.0588, 0.277, 0.3523]], "relaxed_in": "r²SCAN", "starting_structure": "a calculated one from the Alexandria database"}, "ground_state": {"method": "r²SCAN", "program": "our DFT code", "energy_above_hull_meV_per_atom": 26, "magnetic_order": "none"}, "notes_on_the_results": {"notes": ["The perfect crystal gains by a distortion that a defect or a carrier set off in another calculation, so it is probably unstable at 0 K, and these numbers are for the undistorted form.", "Aligned by the mean electrostatic potential, HSE06's valence-band top lies 0.71 eV below r²SCAN's, and its conduction-band bottom 0.27 eV above r²SCAN's, whose gap is 2.34 eV with the supercell's settings. Unless it is said below, a deep level stays put while those edges move, so its depth changes by that edge's shift.", "The level (+1/0) isn't given: a further electron may well be held like the one before it, but this method can't show how deeply. It isn't known whether the defect can turn negative.", "At a charge of +2, its nearest Mo (at first 1.93 Å away) moves about 0.2 Å outwards. At a charge of +1, with one unpaired electron and 76% of the atoms' spin on one Mo, its nearest Mo (at first 1.93 Å away) moves about 0.25 Å outwards.", "These energies put the crystal 26 meV per atom above its competing phases of other formulas, which is within the functional's error, so it is taken as level with them, which narrows the chemical potentials' range or fixes them.", "At a charge of +1 the defect can capture a hole from the valence-band top, which frees 3.08 eV. The atoms then move, by 2.4 amu^½ Å in mass-weighted distance, and give 0.70 eV to phonons, so the emission peaks at 2.38 eV. Of that relaxation, 0.27 eV is the correction for the cell's size, mostly for the ions' polarisation beyond it. The motion and its forces are only those within the cell. By the forces that set off that motion, the phonons' mean energy is 81 meV, and so the Huang–Rhys factor is 8.7. That makes the band 0.56 eV wide at half its height in the cold, and 0.59 eV at 300 K. The two states' parabolas cross 2.0 eV up, which is the classical barrier to capture without light. Any error in HSE06's gap passes into these energies. Stiff modes rule the phonons' mean energy, so the Huang–Rhys factor is a lower bound. In our tests in GaN, this method's emission peaks were 0.15 to 0.9 eV too low.", "It didn't settle on every site, so a lower one may have been missed. Not every starting structure settled in the search for a distortion that traps an electron at a charge of +2, so a lower state at a charge of +1 may have been missed.", "These further numbers aren't settled. At a charge of +1 the search for a trapped electron found one that is bound by 2.07 eV, but its atoms hadn't come to rest.", "These numbers aren't settled, and are only for information. With the Fermi level at the valence-band top, the formation energy came out at 1.06 eV or less at a charge of 0. A bound isn't a run's energy, but that of the next charge with a weakly bound carrier added.", "O₂ is taken as no richer than at 1000 K and 1 bar, and all else is at 0 K. With the Fermi level less than 2.66 eV above the valence-band top its energy is below zero, so it would form until it had pushed the Fermi level back.", "Another form of this crystal is 3 meV per atom lower, so this one may be unstable to a distortion that this supercell can't hold."]}, "run_times": {"this_property": ["Our DFT code, r²SCAN single point (10 atoms, 60 k-points): 10 s on 4 vCPUs (AMD EPYC).", "Our DFT code, HSE06 single point with band energies (10 atoms, 60 k-points, bands at 5 k-points): 99 s on 16 vCPUs (AMD EPYC).", "Our DFT code, r²SCAN single point with band energies (10 atoms, 5×5×5 k-mesh, bands at 4 k-points): 10 s on 4 vCPUs (AMD EPYC).", "Our DFT code, r²SCAN DFPT Γ-point phonons, permittivity and Born charges with their ground state (10 atoms, 96 k-points, further k-points of its own for the field's response): 31 s on 16 vCPUs (AMD EPYC).", "pydefect, finite-size charge corrections, 12 runs: 2 to 5 s each on 4 vCPUs, summing to 35 s.", "Its runs, timed or not, include those on the perfect crystal, and any on an element, but not those behind its hull of competing phases."]}}